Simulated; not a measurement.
{"formula": "CsCoZrSe3", "space_group": "P2_1/m", "property": "effective masses", "method": {"name": "r²SCAN+rVV10 without spin–orbit coupling or phonons, as the bare bands' conductivity masses, averaged over each edge's carriers at 300 K", "program": "The DFT code and BoltzTraP2 26.3.1", "known_error": "We have no test on magnets or on bands as narrow as its holes', whose masses depend strongly on the functional, and whose real carriers often hop as small polarons."}, "notes": ["A carrier's mass is the harmonic mean over directions.", "The distance to the next band is the least at one k-point, among the states within 0.1 eV of the edge.", "The moments are held in their order, which a real crystal may have lost at 300 K. Another order, even of nearly the same energy, can halve or double a heavy mass.", "Coordinates of k are in the reciprocal axes of the conventional cell.", "The remaining notes are on the crystal's structure and ground state.", "r²SCAN's large moments can open a gap in a chalcogenide or pnictide of Fe, Co or Ni that is really a metal, as FeSe is, though a real gap may also be over twice as wide.", "r²SCAN+rVV10 can choose the wrong magnetic order, or give one to a crystal that really has none."], "caution": "Some of these results are doubtful; see the notes after them.", "structure": {"cell": {"a": 9.373, "b": 3.862, "c": 10.004, "beta": 115.81}, "sites": [["Cs", "2e", 0.238, 0.25, 0.2571], ["Co", "2e", 0.0814, 0.25, 0.6072], ["Zr", "2e", 0.6919, 0.25, 0.1625], ["Se", "2e", 0.12, 0.25, 0.8619], ["Se", "2e", 0.5219, 0.25, 0.8558], ["Se", "2e", 0.7926, 0.25, 0.4533]], "relaxed_in": "r²SCAN+rVV10", "starting_structure": "a calculated one from the Alexandria database"}, "values": {"electron_mass_mₑ": 0.68, "electron_masses_by_direction_mₑ": {"along b": 0.31, "at 20° from the normal to the bc plane": 1.1, "at 20° from c": 3.6}, "electron_density_of_states_mass_mₑ": 1.0, "effective_density_of_conduction_states_at_300_K_per_cm3": 2.5e+19, "conduction_bottom_at": "zone-boundary point k = (0, 0, 0.5)", "distance_to_the_next_conduction_band_of_its_spin_eV": 0.23, "hole_mass_mₑ": 3.8, "hole_masses_by_direction_mₑ": {"along b": 1.6, "at 16° from the normal to the bc plane": 8.6, "at 16° from c": 20}, "hole_density_of_states_mass_mₑ": 7.2, "effective_density_of_valence_states_at_300_K_per_cm3": 4.9e+20, "valence_top_at": "near k = (0, 0.1, 0.08)", "distance_to_the_next_valence_band_of_its_spin_eV": 0.25}, "ground_state": {"method": "r²SCAN+rVV10", "program": "dft", "energy_above_hull_meV_per_atom": 0, "magnetic_order": "antiferromagnetic"}, "notes_on_the_results": {"notes": ["HSE06 puts the valence top at Γ, so the holes' masses may differ from these.", "The gap of these bands, 0.55 eV, is well under HSE06's, 0.98, but HSE06 can overstate the gaps of such compounds, so either may be the nearer.", "The real crystal may be a metal, without these band edges."]}, "run_times": {"this_property": ["r²SCAN+rVV10 single point with band energies, 7 runs (12 atoms, 120 k-points, spin-polarised): from 38 s (bands at 52 k-points) to 2.9 min (bands at 320 k-points) on 16 vCPUs (Intel Xeon), summing to 12 min.", "BoltzTraP2, band interpolation and Boltzmann transport (12 atoms, 8 bands, 795 irreducible k-points): 39 s on 4 vCPUs (AMD EPYC).", "Together these used 3.1 vCPU-hours."]}}